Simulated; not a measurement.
{"formula": "AgCrZrSe4", "space_group": "Imma", "property": "band gap and magnetic moments under pressure", "method": {"name": "r²SCAN, from cells of slightly less and more volume with the shape and atoms relaxed, at 0 K", "program": "dft", "known_error": "In our tests of r²SCAN on nine mostly stiff crystals without moments, the gap's dE/d ln V was on average 1.0 eV from the measured one and its dE/dP 7 meV per GPa, though a soft crystal's error per GPa can be many times that, and those tests say nothing of a magnet's slopes."}, "notes": ["The remaining notes are on the crystal's structure and ground state.", "r²SCAN can choose the wrong magnetic order, or give one to a crystal that really has none."], "caution": "The crystal's structure or ground state is in some doubt; see the notes after the results.", "values": {"gap_slope_with_pressure_meV_per_GPa": -34.8, "gap_slope_with_log_volume_eV": 2.34, "least_direct_gap_slope_with_log_volume_eV": 2.34, "log_moment_slope_with_log_volume": 0.52, "hydrostatic_bulk_modulus_GPa": 67.2}, "structure": {"cell": {"a": 7.77, "b": 7.834, "c": 10.932}, "sites": [["Ag", "4e", 0, 0.25, 0.6361], ["Cr", "4c", 0.25, 0.25, 0.25], ["Zr", "4a", 0, 0, 0], ["Se", "8h", 0, 0.0338, 0.2453], ["Se", "8i", 0.2383, 0.25, 0.0132]], "relaxed_in": "r²SCAN", "starting_structure": "a calculated one, made by putting other elements into a structure from the Materials Project or the Crystallography Open Database and relaxing it with the learned potential PET-OMat"}, "ground_state": {"method": "r²SCAN", "program": "dft", "energy_above_hull_meV_per_atom": 14, "band_gap_eV": 0.58, "magnetic_order": "antiferromagnetic"}, "notes_on_the_results": {"notes": ["With 2% less and more volume (steps of 0.02 in ln V), and the shape and atoms relaxed, in the same magnetic order, the pressure changes by +1.40 and −1.28 GPa, which is a bulk modulus of 67.2 GPa. Each 1% of volume changes a by 0.35%, b by 0.24% and c by 0.41%.", "The r²SCAN gap changes by −49 meV when squeezed and by +45 meV when stretched, so dE/d ln V is 2.34 eV and dE/dP is −34.8 meV per GPa.", "The gap stays direct, so the least direct gap has nearly the same slope.", "The integral of the spin density's size, which is 0.53 μB per atom, changes by −1.02% when squeezed and by +1.05% when stretched, so d ln m/d ln V is 0.52.", "The remaining notes are on the crystal's structure and ground state.", "The crystal's relaxation began in space group Ima2 with 14 atoms in the primitive cell, and ended within 0.03 Å of the higher symmetry of space group Imma.", "Without a U, the gap in r²SCAN of a compound with moments on an open d shell can be several times too narrow."]}, "run_times": {"this_property": ["r²SCAN relaxation in a fixed cell, 6 runs (28 atoms, 72 k-points, spin-polarised): from 63 s (1 step) to 4.3 min (4 steps) on 16 vCPUs, summing to 14 min.", "r²SCAN single point with band energies, 3 runs (28 atoms, 72 k-points, bands at 42 k-points, spin-polarised): 91 s to 1.9 min each on 16 vCPUs (AMD EPYC), summing to 5.0 min.", "Together these used 5.0 vCPU-hours."]}}